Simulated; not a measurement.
{"formula": "La3InSn2", "space_group": "Pnma", "property": "relaxed structure and formation energy", "method": {"name": "r²SCAN", "program": "dft", "known_error": "On alloys and other crystals with few anions or none in our tests, it missed measured formation enthalpies by 0.05 eV per atom and volumes by 1.5% on average. Its competing phases and elements may have used any of our builds. Put on one zero, their energies agreed within 0.13 meV per atom in nine of ten, but about one magnetic run in fifty ended in another state."}, "notes": ["The values with spin–orbit coupling rest on a further run, with no atom moved and the spins started along c. All the others leave it out.", "The hull is built from a list of measured and predicted phases of these elements, in the same method. Most of those were relaxed by a learned potential and then loosely by DFT, which in a few left the potential's cell as it was.", "The states at the Fermi level are averaged over about 0.1 eV.", "A label such as La1 counts that element's sites, in the structure's order.", "The formation energy is relative to double hcp La, tetragonal In and grey Sn.", "Our list of phases has no other structure of this formula, so none was compared.", "r²SCAN puts grey tin, the reference for Sn, about 0.1 eV per atom too far below white tin, the metal (against the real difference in Mehl et al., arXiv:2010.07168). So a metal's formation energy can be about 0.1 eV too high for each Sn atom, as our fit to measured intermetallics also finds, with a wide scatter. That changes its energy above the hull only where elemental Sn is a competing phase.", "r²SCAN can give a metal moments that are too large, or that the real one lacks, and can choose the wrong order."], "values": {"formation_energy_eV_per_atom": -0.788, "energy_above_hull_meV_per_atom": 78, "cohesive_energy_eV_per_atom": 4.24, "band_gap_eV": 0.0, "states_at_fermi_level_per_eV_per_atom": 0.52, "unenhanced_sommerfeld_coefficient_mJ_per_K2_per_mol_of_atoms": 1.22, "density_g_per_cm3": 6.53, "volume_Å3_per_atom": 32.58, "magnetic_order": "antiferromagnetic", "kind_of_order_is_decided_in_this_method": true, "net_moment_μB_per_formula_unit": 0.0, "formation_energy_with_spin_orbit_eV_per_atom": -0.793, "band_gap_with_spin_orbit_eV": 0.0, "states_at_fermi_level_with_spin_orbit_per_eV_per_atom": 0.52, "dimensions_of_bonding": 3, "is_polar": false, "nearest_neighbours_Å": {"In–Sn": 2.92, "La–In": 3.22, "La–Sn": 3.23}, "neighbours": {"La1": "5 Sn (2 at 3.29, 2 at 3.47 and 1 at 3.53 Å), 1 In at 3.30 Å and 4 La (2 at 4.01 and 2 at 4.15 Å)", "La2": "2 In at 3.22 Å, 5 Sn at 3.23 to 3.98 Å and 5 La (2 at 3.97, 1 at 4.00 and 2 at 4.15 Å)", "La3": "5 Sn (2 at 3.34, 2 at 3.44 and 1 at 3.46 Å), 3 In (2 at 3.50 and 1 at 3.61 Å) and 3 La (2 at 3.97 and 1 at 4.00 Å)", "In": "3 Sn (2 at 2.92 and 1 at 2.94 Å) and 6 La at 3.22 to 3.61 Å", "Sn1": "1 In at 2.94 Å and 8 La (7 at 3.29 to 3.53 and 1 at 3.98 Å)", "Sn2": "2 In at 2.92 Å (107° apart) and 7 La at 3.23 to 3.73 Å"}, "lowest_mixture_of_other_formulas": [{"formula": "La4Sn3", "space_group": "I-43d", "share_of_atoms": 0.636, "formation_energy_eV_per_atom": -0.931, "structure_is_by_analogy": true}, {"formula": "La6In5Sn5", "space_group": "Amm2", "share_of_atoms": 0.194, "formation_energy_eV_per_atom": -0.812, "structure_is_from": "our own calculations"}, {"formula": "La3In5", "space_group": "Cmcm", "share_of_atoms": 0.17, "formation_energy_eV_per_atom": -0.686, "structure_is_by_analogy": true}], "energy_above_that_mixture_meV_per_atom": 78}, "structure": {"cell": {"a": 13.128, "b": 4.701, "c": 12.67}, "sites": [["La", "4c", 0.048, 0.25, 0.1183], ["La", "4c", 0.2014, 0.25, 0.805], ["La", "4c", 0.3746, 0.25, 0.0648], ["In", "4c", 0.1396, 0.25, 0.3604], ["Sn", "4c", 0.3097, 0.25, 0.5114], ["Sn", "4c", 0.4856, 0.25, 0.8168]], "relaxed_in": "r²SCAN", "before_relaxation": {"source": "a guess, made by putting other elements into a known structure and scaling its cell", "space_group": "Pnma", "cell": {"a": 13.068, "b": 4.568, "c": 13.087}, "sites": [["La", "4c", 0.063, 0.25, 0.1143], ["La", "4c", 0.1952, 0.25, 0.7891], ["La", "4c", 0.3791, 0.25, 0.0611], ["In", "4c", 0.1341, 0.25, 0.3666], ["Sn", "4c", 0.3066, 0.25, 0.4809], ["Sn", "4c", 0.4644, 0.25, 0.814]]}}, "notes_on_the_results": {"notes": ["DFT reaches this structure both by itself and after a learned potential has taken the relaxation's first steps. No distortion of lower symmetry was looked for, except any that an order of spins or orbitals brings, so the crystal may be unstable against one."]}, "run_times": {"relaxation_and_ground_state": ["The learned potential PET-MAD, first guess at the structure, which DFT may not use (24 atoms): 18 s on 4 vCPUs (Intel Xeon).", "r²SCAN single point, 2 runs (24 atoms, 12 k-points, spin-polarised): 92 s to 2.0 min each on 4 vCPUs (Intel Xeon).", "r²SCAN single point, 15 runs: from 21 s (24 atoms, 81 k-points, light settings) to 4.0 min (48 atoms, 40 k-points, spin-polarised, light settings) on 16 vCPUs (Intel Xeon), summing to 29 min.", "r²SCAN relaxation, 2 runs (24 atoms, spin-polarised, 7 steps): 1.7 min (20 k-points) and 3.6 min (48 k-points) on 16 vCPUs (Intel Xeon).", "r²SCAN single point with band energies (24 atoms, 126 k-points, bands at 111 k-points, spin-polarised): 4.6 min on 16 vCPUs (Intel Xeon).", "r²SCAN single point with density of states (24 atoms, 32 k-points, 256-point k-mesh for the density of states, spin-polarised): 94 s on 16 vCPUs (Intel Xeon).", "r²SCAN+SOC single point with density of states (24 atoms, 32 k-points, 256-point k-mesh for the density of states): 6.2 min on 16 vCPUs (Intel Xeon).", "Together these used 13 vCPU-hours."]}}